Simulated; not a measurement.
{"kind": "a ferroelectric domain wall in a random alloy", "material": "Al₀.₉₅₄Sc₀.₀₄₆N", "phase": "wurtzite (P6₃mc), whose non-polar parent has flat hexagonal layers. That phase is assumed, and needn't be the stable one, nor switch in practice", "condition": "on its own relaxed lattice", "wall": "180° wall on (10-10), the zigzag inversion boundary IDB*", "method": "Plane-wave PAW DFT at 0 K, with no applied field and no zero-point energy, in the DFT code, whose builds are named with the runs below. The main method is r²SCAN+rVV10, on whose forces the structures were relaxed. The periodic cell has 216 sites and two walls, and is 24 Å long. It holds one random arrangement (number 2), with the guests spread evenly over the planes, and its lattice is the single domain's, relaxed in the host's shape. The wall's energy is the mean of four walls, from two cells in which the domains have changed places, so that the alloy's local preference for either domain cancels. One wall was then put at four places, 2.7 Å apart, which climbing elastic bands join, with the wall held flat, so that all the rows of atoms in one plane reverse together. A wall that moves row by row meets lower barriers. The learned potential PET-MAD proposed starts and steps. It relaxed 6 shaken copies of each single domain, 11 of each place of the wall and several starting paths for each band, and DFT tried the lowest. A copy of a single domain in which a row had reversed wasn't counted, though in a rich alloy one can be lower. The values in r²SCAN, PBEsol, LDA and HSE06 are single points on the main method's structures, stretched as each one's lattice of the pure host is, which tend to agree better than separate relaxations would. In a rich alloy the pure host's stretch leaves the other methods under stress. The DFT code's energies are on a shifted 2×2×1 k-mesh, at a cutoff of 540 eV (510 in HSE06). Its search for lower electronic states was on for each of those points, which were closed shells, without spin.", "numerical_checks": "One arrangement in a small cell is only a sample. Along one series of AlScN the wall's energy strayed from a smooth trend by up to about 20%. Barriers hold only for the cell that is named, since in AlN eight lone defects' effects on one changed by 100% of their mean size, on average, in a cell of twice the area.", "series": ["The 180° wall on (10-10), the zigzag inversion boundary IDB*, in AlN alloyed with Sc, in arrangement 2, changing the share of its Al that is replaced", "The 180° wall on (10-10), the zigzag inversion boundary IDB*, in AlN with about 4% of its Al replaced, in arrangement 2, changing the guests"], "lab_check": "No measured barrier or binding energy was found, nor any directly measured wall energy, so those are unchecked. The main method met five of six marks on walls' structure and gap, which were set beforehand. At GaN's (10-10) wall one domain's Ga layers lie 7.5 pm along c from the other's N layers, against a measured 8 ± 1 (7% less), and the wall expands by 4.7 pm, against 0 ± 4, which is the miss (1.7% of the planes' spacing; Labat et al., doi:10.1021/acsnano.5b03857). That plane is lower than (11-20), as is seen. The gap there is unchanged within 0.4%, where luminescence suggests a fall of 0.55% (arXiv:1607.04036). That met its mark only barely, so small changes of a gap shouldn't be trusted. In GaN with 31% Sc, the steps between facing columns are 2% larger for the metals, and 15% smaller for N, than those imaged in a film that its authors modelled at that share (arXiv:2312.08645).", "wall_energy_mJ_per_m2": {"r²SCAN+rVV10": 221, "r²SCAN": 210, "PBEsol": 216, "LDA": 227, "HSE06": 212}, "mean_barrier_of_the_three_steps_in_both_directions_mJ_per_m2": {"r²SCAN+rVV10": 534, "r²SCAN": 533, "PBEsol": 487, "LDA": 513, "HSE06": 527}, "agreement": "The methods agree on the sign of the wall's energy, and span 7% of the largest value. The methods agree on the sign of the mean barrier to one step of the wall, and span 9% of the largest value.", "frame": "The wall lies in the xy plane, with the domain A above it and B below, and a step moves it upwards, so that B grows. From the non-polar parent, A's cations are shifted against its anions towards +x, and B's towards −x, and at a 90° wall both towards +z as well. A row is a line of atoms along x.", "steps": [{"band": 1, "cations_in_the_rows_that_reverse": {"Al": 11, "Sc": 1}, "barrier_upwards_and_downwards_eV": {"r²SCAN+rVV10": [3.039, 3.236], "r²SCAN": [3.049, 3.232], "PBEsol": [2.767, 2.964], "LDA": [2.871, 3.083], "HSE06": [2.994, 3.188]}}, {"band": 2, "cations_in_the_rows_that_reverse": {"Al": 11, "Sc": 1}, "barrier_upwards_and_downwards_eV": {"r²SCAN+rVV10": [3.237, 3.042], "r²SCAN": [3.233, 3.052], "PBEsol": [2.965, 2.77], "LDA": [3.084, 2.874], "HSE06": [3.189, 2.997]}}, {"band": 3, "cations_in_the_rows_that_reverse": {"Al": 12}, "barrier_upwards_and_downwards_eV": {"r²SCAN+rVV10": [3.045, 3.073], "r²SCAN": [3.045, 3.072], "PBEsol": [2.817, 2.833], "LDA": [2.922, 2.94], "HSE06": [3.014, 3.036]}}], "in_r²SCAN+rVV10": {"lattice_Å": {"a": 3.124, "c": 4.984}, "shift_between_the_domains_as_a_share_of_the_pure_host's": 0.993, "wall's_area_in_the_cell_Å2": 93.4, "pure_host's_wall_energy_mJ_per_m2": 257, "bonds_and_charges": {"about": "An ion's neighbours are the counter-ions within 1.27 times the mean of its three shortest bonds.", "in_a_single_domain": {"Al": {"ions_by_number_of_neighbours": {"4": 103}, "shortest_mean_longest_bond_Å": [1.859, 1.892, 1.948], "least_and_most_Bader_charge": [2.5, 2.5]}, "N": {"least_and_most_Bader_charge": [-2.5, -2.34]}, "Sc": {"ions_by_number_of_neighbours": {"4": 5}, "shortest_mean_longest_bond_Å": [2.037, 2.05, 2.083], "least_and_most_Bader_charge": [1.88, 1.89]}}, "within_2.9_Å_of_the_walls": {"Al": {"ions_by_number_of_neighbours": {"4": 45}, "shortest_mean_longest_bond_Å": [1.845, 1.887, 1.992], "least_and_most_Bader_charge": [2.5, 2.5]}, "N": {"least_and_most_Bader_charge": [-2.51, -2.34]}, "Sc": {"ions_by_number_of_neighbours": {"4": 3}, "shortest_mean_longest_bond_Å": [2.032, 2.058, 2.131], "least_and_most_Bader_charge": [1.89, 1.89]}}}}, "gap_on_the_k-mesh,_which_misses_Γ,_in_a_single_domain_and_with_the_walls_eV": {"r²SCAN+rVV10": [5.25, 4.96], "HSE06": [6.16, 5.89]}, "structure_in_r²SCAN+rVV10": {"about": "The atoms within 2.9 Å of the plane where the domains were joined, in Å.", "cell": [[9.967, 0.0, 0.0], [0.0, 9.373, 0.0], [-0.004, 1.557, 24.416]], "atoms": ["Al -0.336 6.249 -1.802", "N 2.753 6.259 -1.818", "Al -0.323 -0.048 -1.830", "N 2.728 0.003 -1.800", "Al -0.306 3.175 -1.841", "N 2.732 3.115 -1.820", "Al 4.642 6.277 -1.846", "N 7.743 6.258 -1.824", "Al 4.633 0.001 -1.773", "N 7.775 -0.145 -1.895", "Al 4.637 3.100 -1.850", "N 7.795 3.270 -1.919", "Al 2.162 7.806 -0.929", "N 0.249 7.798 -0.929", "Al 2.132 1.563 -0.936", "N 0.141 1.565 -0.935", "Al 2.189 4.693 -0.947", "N 0.282 4.700 -0.925", "Al 7.139 7.779 -0.938", "N 5.212 7.805 -0.911", "Sc 7.308 1.572 -0.912", "N 5.177 1.571 -0.892", "Al 7.146 4.718 -0.977", "N 5.237 4.688 -1.102", "Al 0.315 7.811 0.956", "N 2.229 7.818 0.955", "Al 0.290 1.556 0.967", "N 2.198 1.550 0.944", "Al 0.347 4.688 0.957", "N 2.338 4.686 0.956", "Al 5.310 7.840 0.980", "N 7.237 7.812 0.959", "Al 5.302 1.532 1.003", "N 7.210 1.560 1.128", "Sc 5.139 4.678 0.937", "N 7.269 4.679 0.920", "Al 2.817 9.372 1.817", "N -0.275 9.364 1.838", "Al 2.786 3.075 1.860", "N -0.251 3.135 1.838", "Al 2.801 6.294 1.863", "N -0.249 6.243 1.831", "Al 7.804 9.350 1.885", "N 4.705 9.366 1.851", "Al 7.810 3.149 1.874", "N 4.650 2.980 1.942", "Al 7.813 6.239 1.819", "N 4.671 6.389 1.930"]}, "run_times": ["r²SCAN+rVV10 relaxation of the unit cell, with starts or steps proposed by the learned potential PET-MAD, and its Berry phases (4 atoms): 26 s on 8 vCPUs (AMD EPYC).", "r²SCAN+rVV10 relaxations and elastic bands of a clean wall in the DFT code, with starts or steps proposed by the learned potential PET-MAD (36 atoms): 259 s on 8 vCPUs (AMD EPYC).", "r²SCAN+rVV10 single points, with a search for lower electronic states (36 atoms): 39 s on 8 vCPUs (AMD EPYC).", "r²SCAN+rVV10 relaxations of the alloy's two single domains, in the DFT code, with starts or steps proposed by the learned potential PET-MAD (216 atoms): 171 s on 16 vCPUs (AMD EPYC).", "r²SCAN+rVV10 relaxations of the alloy with the wall at one place, in the DFT code, with starts or steps proposed by the learned potential PET-MAD, 5 runs (216 atoms): 94 to 168 s each on 16 vCPUs (AMD EPYC).", "r²SCAN+rVV10 elastic bands of one step of the wall, in the DFT code, with starts or steps proposed by the learned potential PET-MAD, 3 runs (216 atoms): 614 to 1,155 s each on 16 vCPUs (AMD EPYC).", "r²SCAN+rVV10 single points, with a search for lower electronic states (216 atoms): 899 s on 16 vCPUs (AMD EPYC).", "r²SCAN relaxation of the unit cell, with starts or steps proposed by the learned potential PET-MAD, and its Berry phases (4 atoms): 22 s on 8 vCPUs (AMD EPYC).", "r²SCAN single points, with a search for lower electronic states (216 atoms): 662 s on 16 vCPUs (AMD EPYC).", "PBEsol relaxation of the unit cell, with starts or steps proposed by the learned potential PET-MAD, and its Berry phases (4 atoms): 20 s on 8 vCPUs (AMD EPYC).", "PBEsol single points, with a search for lower electronic states (216 atoms): 182 s on 16 vCPUs (AMD EPYC).", "LDA relaxation of the unit cell, with starts or steps proposed by the learned potential PET-MAD, and its Berry phases (4 atoms): 17 s on 8 vCPUs (AMD EPYC).", "LDA single points, with a search for lower electronic states (216 atoms): 156 s on 16 vCPUs (AMD EPYC).", "HSE06 relaxation of the unit cell, with starts or steps proposed by the learned potential PET-MAD (4 atoms): 19 s on 8 vCPUs (AMD EPYC).", "HSE06 single points, with a search for lower electronic states (216 atoms): 116 s on one H200."]}